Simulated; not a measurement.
{"formula": "Ba5(BO3)3Cl", "space_group": "C222_1", "property": "infrared spectrum", "method": {"name": "r²SCAN, from the harmonic vibrations at Γ and the Born charges", "program": "dft", "known_error": "In our tests of r²SCAN on 200 measured infrared and Raman lines of 41 crystals, half of the frequencies were within 1.6% and nine in ten within 7%, soft ones worst, but no intensity was compared with a measurement."}, "notes": ["By symmetry, the optical modes are 24A, seen in Raman spectra alone; and 29B1 + 26B2 + 26B3, seen in both Raman and infrared spectra.", "Only a few kinds of bond are examined in naming a mode's motion, so it may also stretch others.", "The lines are at their harmonic, transverse frequencies. Stability away from Γ wasn't calculated. Intensities are areas, averaged over directions and for a mole of the formula as it's written. A relative one has the largest as 100, and is null where symmetry forbids the line. Brackets give the direction of the field that is absorbed. Only the main shares of the kinetic energy are given.", "The remaining notes are on the crystal's structure and ground state.", "The gap in r²SCAN is typically 20 to 30% too narrow, by our tests."], "values": {"infrared_active_lines": 81, "strongest_line_cm-1": 1180, "its_intensity_km_per_mol": 2979, "total_intensity_km_per_mol": 12234, "highest_polar_longitudinal_frequency_cm-1": 1317, "lines": [{"frequency_cm-1": 57, "symmetry": "B3 (∥ a)", "relative_intensity": 0, "raman_active": true, "kinetic_energy": "Ba 86%"}, {"frequency_cm-1": 60, "symmetry": "B1 (∥ c)", "relative_intensity": 0, "raman_active": true, "kinetic_energy": "Ba 83%"}, {"frequency_cm-1": 60, "symmetry": "B1 (∥ c)", "relative_intensity": 0, "raman_active": true, "kinetic_energy": "Ba 83%"}, {"frequency_cm-1": 61, "symmetry": "B2 (∥ b)", "relative_intensity": 0, "raman_active": true, "kinetic_energy": "Ba 90%"}, {"frequency_cm-1": 69, "symmetry": "B3 (∥ a)", "relative_intensity": 0, "raman_active": true, "kinetic_energy": "Ba 85%"}, {"frequency_cm-1": 70, "symmetry": "B1 (∥ c)", "relative_intensity": 0, "raman_active": true, "kinetic_energy": "Ba 85%"}, {"frequency_cm-1": 70, "symmetry": "B2 (∥ b)", "relative_intensity": 2, "raman_active": true, "kinetic_energy": "Ba 79%"}, {"frequency_cm-1": 72, "symmetry": "A", "relative_intensity": null, "raman_active": true, "kinetic_energy": "Ba 96%"}, {"frequency_cm-1": 74, "symmetry": "B1 (∥ c)", "relative_intensity": 0, "raman_active": true, "kinetic_energy": "Ba 95%"}, {"frequency_cm-1": 74, "symmetry": "B1 (∥ c)", "relative_intensity": 0, "raman_active": true, "kinetic_energy": "Ba 93%"}, {"frequency_cm-1": 78, "symmetry": "A", "relative_intensity": null, "raman_active": true, "kinetic_energy": "Ba 93%"}, {"frequency_cm-1": 81, "symmetry": "B3 (∥ a)", "relative_intensity": 0, "raman_active": true, "kinetic_energy": "Ba 90%"}, {"frequency_cm-1": 85, "symmetry": "B2 (∥ b)", "relative_intensity": 0, "raman_active": true, "kinetic_energy": "Ba 85%"}, {"frequency_cm-1": 86, "symmetry": "B3 (∥ a)", "relative_intensity": 0, "raman_active": true, "kinetic_energy": "Ba 88%"}, {"frequency_cm-1": 89, "symmetry": "A", "relative_intensity": null, "raman_active": true, "kinetic_energy": "Ba 79%"}, {"frequency_cm-1": 98, "symmetry": "A", "relative_intensity": null, "raman_active": true, "kinetic_energy": "Ba 89%"}, {"frequency_cm-1": 99, "symmetry": "B2 (∥ b)", "relative_intensity": 0, "raman_active": true, "kinetic_energy": "Ba 88%"}, {"frequency_cm-1": 103, "symmetry": "B1 (∥ c)", "relative_intensity": 0, "raman_active": true, "kinetic_energy": "Ba 92%"}, {"frequency_cm-1": 106, "symmetry": "B3 (∥ a)", "relative_intensity": 0, "raman_active": true, "kinetic_energy": "Ba 78%"}, {"frequency_cm-1": 106, "symmetry": "B2 (∥ b)", "relative_intensity": 0, "raman_active": true, "kinetic_energy": "Ba 91%"}, {"frequency_cm-1": 116, "symmetry": "B3 (∥ a)", "relative_intensity": 0, "raman_active": true, "kinetic_energy": "Ba 93%"}, {"frequency_cm-1": 119, "symmetry": "A", "relative_intensity": null, "raman_active": true, "kinetic_energy": "Ba 70%, Cl 19%"}, {"frequency_cm-1": 123, "symmetry": "B1 (∥ c)", "relative_intensity": 0, "raman_active": true, "kinetic_energy": "Ba 80%"}, {"frequency_cm-1": 127, "symmetry": "B2 (∥ b)", "relative_intensity": 0, "raman_active": true, "kinetic_energy": "Ba 64%, O 35%"}, {"frequency_cm-1": 134, "symmetry": "B3 (∥ a)", "relative_intensity": 1, "raman_active": true, "kinetic_energy": "O 54%, Ba 39%"}, {"frequency_cm-1": 136, "symmetry": "A", "relative_intensity": null, "raman_active": true, "kinetic_energy": "Cl 40%, Ba 37%, O 20%"}, {"frequency_cm-1": 137, "symmetry": "B1 (∥ c)", "relative_intensity": 3, "raman_active": true, "kinetic_energy": "Cl 47%, Ba 26%, O 26%"}, {"frequency_cm-1": 137, "symmetry": "B2 (∥ b)", "relative_intensity": 1, "raman_active": true, "kinetic_energy": "Ba 46%, O 42%"}, {"frequency_cm-1": 140, "symmetry": "B3 (∥ a)", "relative_intensity": 1, "raman_active": true, "kinetic_energy": "Cl 62%, Ba 21%, O 16%"}, {"frequency_cm-1": 141, "symmetry": "B1 (∥ c)", "relative_intensity": 1, "raman_active": true, "kinetic_energy": "Ba 62%, O 26%"}, {"frequency_cm-1": 142, "symmetry": "B2 (∥ b)", "relative_intensity": 2, "raman_active": true, "kinetic_energy": "Cl 60%, Ba 26%"}, {"frequency_cm-1": 143, "symmetry": "A", "relative_intensity": null, "raman_active": true, "kinetic_energy": "Ba 76%, Cl 17%"}, {"frequency_cm-1": 144, "symmetry": "B1 (∥ c)", "relative_intensity": 0, "raman_active": true, "kinetic_energy": "O 60%, Cl 17%, Ba 15%"}, {"frequency_cm-1": 149, "symmetry": "B3 (∥ a)", "relative_intensity": 0, "raman_active": true, "kinetic_energy": "O 49%, Ba 46%"}, {"frequency_cm-1": 150, "symmetry": "B1 (∥ c)", "relative_intensity": 9, "raman_active": true, "kinetic_energy": "O 49%, Ba 28%, Cl 15%"}, {"frequency_cm-1": 153, "symmetry": "B2 (∥ b)", "relative_intensity": 0, "raman_active": true, "kinetic_energy": "O 94%", "motion": "turns BO₃ groups"}, {"frequency_cm-1": 158, "symmetry": "A", "relative_intensity": null, "raman_active": true, "kinetic_energy": "O 69%, Ba 16%"}, {"frequency_cm-1": 163, "symmetry": "B1 (∥ c)", "relative_intensity": 4, "raman_active": true, "kinetic_energy": "O 73%", "motion": "shifts BO₃ groups"}, {"frequency_cm-1": 168, "symmetry": "A", "relative_intensity": null, "raman_active": true, "kinetic_energy": "O 82%", "motion": "turns BO₃ groups"}, {"frequency_cm-1": 170, "symmetry": "B3 (∥ a)", "relative_intensity": 0, "raman_active": true, "kinetic_energy": "O 73%, Ba 15%"}, {"frequency_cm-1": 175, "symmetry": "B3 (∥ a)", "relative_intensity": 12, "raman_active": true, "kinetic_energy": "O 71%", "motion": "shifts BO₃ groups"}, {"frequency_cm-1": 177, "symmetry": "B2 (∥ b)", "relative_intensity": 27, "raman_active": true, "kinetic_energy": "O 73%", "motion": "shifts BO₃ groups"}, {"frequency_cm-1": 178, "symmetry": "B1 (∥ c)", "relative_intensity": 0, "raman_active": true, "kinetic_energy": "O 72%, Ba 20%"}, {"frequency_cm-1": 185, "symmetry": "B3 (∥ a)", "relative_intensity": 10, "raman_active": true, "kinetic_energy": "O 60%, Ba 24%"}, {"frequency_cm-1": 187, "symmetry": "B1 (∥ c)", "relative_intensity": 4, "raman_active": true, "kinetic_energy": "O 83%", "motion": "turns BO₃ groups"}, {"frequency_cm-1": 189, "symmetry": "B2 (∥ b)", "relative_intensity": 2, "raman_active": true, "kinetic_energy": "O 88%", "motion": "turns BO₃ groups"}, {"frequency_cm-1": 190, "symmetry": "A", "relative_intensity": null, "raman_active": true, "kinetic_energy": "O 85%"}, {"frequency_cm-1": 194, "symmetry": "B2 (∥ b)", "relative_intensity": 1, "raman_active": true, "kinetic_energy": "O 84%", "motion": "turns BO₃ groups"}, {"frequency_cm-1": 194, "symmetry": "B1 (∥ c)", "relative_intensity": 0, "raman_active": true, "kinetic_energy": "O 68%, Cl 18%"}, {"frequency_cm-1": 198, "symmetry": "B2 (∥ b)", "relative_intensity": 4, "raman_active": true, "kinetic_energy": "O 86%"}, {"frequency_cm-1": 203, "symmetry": "B3 (∥ a)", "relative_intensity": 0, "raman_active": true, "kinetic_energy": "O 84%", "motion": "turns BO₃ groups"}, {"frequency_cm-1": 203, "symmetry": "B1 (∥ c)", "relative_intensity": 5, "raman_active": true, "kinetic_energy": "O 69%, Cl 16%"}, {"frequency_cm-1": 204, "symmetry": "A", "relative_intensity": null, "raman_active": true, "kinetic_energy": "O 85%", "motion": "shifts BO₃ groups"}, {"frequency_cm-1": 207, "symmetry": "A", "relative_intensity": null, "raman_active": true, "kinetic_energy": "O 85%"}, {"frequency_cm-1": 209, "symmetry": "B1 (∥ c)", "relative_intensity": 3, "raman_active": true, "kinetic_energy": "O 61%, Cl 30%"}, {"frequency_cm-1": 210, "symmetry": "B3 (∥ a)", "relative_intensity": 2, "raman_active": true, "kinetic_energy": "Cl 44%, O 35%, Ba 17%"}, {"frequency_cm-1": 217, "symmetry": "B1 (∥ c)", "relative_intensity": 0, "raman_active": true, "kinetic_energy": "O 80%", "motion": "turns BO₃ groups"}, {"frequency_cm-1": 218, "symmetry": "B3 (∥ a)", "relative_intensity": 13, "raman_active": true, "kinetic_energy": "O 64%, Cl 15%, Ba 15%"}, {"frequency_cm-1": 219, "symmetry": "B2 (∥ b)", "relative_intensity": 0, "raman_active": true, "kinetic_energy": "O 80%"}, {"frequency_cm-1": 222, "symmetry": "A", "relative_intensity": null, "raman_active": true, "kinetic_energy": "O 76%", "motion": "shifts BO₃ groups"}, {"frequency_cm-1": 229, "symmetry": "B3 (∥ a)", "relative_intensity": 0, "raman_active": true, "kinetic_energy": "O 77%", "motion": "shifts BO₃ groups"}, {"frequency_cm-1": 232, "symmetry": "B2 (∥ b)", "relative_intensity": 0, "raman_active": true, "kinetic_energy": "O 80%, B 18%", "motion": "shifts BO₃ groups"}, {"frequency_cm-1": 235, "symmetry": "B1 (∥ c)", "relative_intensity": 2, "raman_active": true, "kinetic_energy": "O 82%"}, {"frequency_cm-1": 245, "symmetry": "A", "relative_intensity": null, "raman_active": true, "kinetic_energy": "O 89%", "motion": "turns BO₃ groups"}, {"frequency_cm-1": 263, "symmetry": "B2 (∥ b)", "relative_intensity": 0, "raman_active": true, "kinetic_energy": "O 84%", "motion": "shifts BO₃ groups"}, {"frequency_cm-1": 265, "symmetry": "B1 (∥ c)", "relative_intensity": 5, "raman_active": true, "kinetic_energy": "O 83%"}, {"frequency_cm-1": 268, "symmetry": "A", "relative_intensity": null, "raman_active": true, "kinetic_energy": "O 97%", "motion": "turns BO₃ groups"}, {"frequency_cm-1": 287, "symmetry": "B2 (∥ b)", "relative_intensity": 0, "raman_active": true, "kinetic_energy": "O 84%", "motion": "shifts BO₃ groups"}, {"frequency_cm-1": 291, "symmetry": "B3 (∥ a)", "relative_intensity": 0, "raman_active": true, "kinetic_energy": "O 81%", "motion": "turns BO₃ groups"}, {"frequency_cm-1": 567, "symmetry": "B1 (∥ c)", "relative_intensity": 0, "raman_active": true, "kinetic_energy": "O 91%", "motion": "bends BO₃ groups"}, {"frequency_cm-1": 567, "symmetry": "A", "relative_intensity": null, "raman_active": true, "kinetic_energy": "O 91%", "motion": "bends BO₃ groups"}, {"frequency_cm-1": 571, "symmetry": "B1 (∥ c)", "relative_intensity": 0, "raman_active": true, "kinetic_energy": "O 91%", "motion": "bends BO₃ groups"}, {"frequency_cm-1": 573, "symmetry": "B3 (∥ a)", "relative_intensity": 0, "raman_active": true, "kinetic_energy": "O 90%", "motion": "bends BO₃ groups"}, {"frequency_cm-1": 574, "symmetry": "B2 (∥ b)", "relative_intensity": 1, "raman_active": true, "kinetic_energy": "O 91%", "motion": "bends BO₃ groups"}, {"frequency_cm-1": 580, "symmetry": "B2 (∥ b)", "relative_intensity": 0, "raman_active": true, "kinetic_energy": "O 93%", "motion": "bends BO₃ groups"}, {"frequency_cm-1": 580, "symmetry": "B3 (∥ a)", "relative_intensity": 2, "raman_active": true, "kinetic_energy": "O 92%", "motion": "bends BO₃ groups"}, {"frequency_cm-1": 581, "symmetry": "B1 (∥ c)", "relative_intensity": 0, "raman_active": true, "kinetic_energy": "O 93%", "motion": "bends BO₃ groups"}, {"frequency_cm-1": 582, "symmetry": "B3 (∥ a)", "relative_intensity": 0, "raman_active": true, "kinetic_energy": "O 92%", "motion": "bends BO₃ groups"}, {"frequency_cm-1": 583, "symmetry": "B2 (∥ b)", "relative_intensity": 0, "raman_active": true, "kinetic_energy": "O 94%", "motion": "bends BO₃ groups"}, {"frequency_cm-1": 587, "symmetry": "A", "relative_intensity": null, "raman_active": true, "kinetic_energy": "O 92%", "motion": "bends BO₃ groups"}, {"frequency_cm-1": 590, "symmetry": "A", "relative_intensity": null, "raman_active": true, "kinetic_energy": "O 90%", "motion": "bends BO₃ groups"}, {"frequency_cm-1": 751, "symmetry": "B1 (∥ c)", "relative_intensity": 6, "raman_active": true, "kinetic_energy": "B 80%, O 20%", "motion": "bends BO₃ groups"}, {"frequency_cm-1": 751, "symmetry": "A", "relative_intensity": null, "raman_active": true, "kinetic_energy": "B 80%, O 20%", "motion": "bends BO₃ groups"}, {"frequency_cm-1": 757, "symmetry": "B3 (∥ a)", "relative_intensity": 0, "raman_active": true, "kinetic_energy": "B 79%, O 21%", "motion": "bends BO₃ groups"}, {"frequency_cm-1": 759, "symmetry": "B2 (∥ b)", "relative_intensity": 0, "raman_active": true, "kinetic_energy": "B 79%, O 21%", "motion": "bends BO₃ groups"}, {"frequency_cm-1": 778, "symmetry": "B1 (∥ c)", "relative_intensity": 0, "raman_active": true, "kinetic_energy": "B 83%, O 17%", "motion": "bends BO₃ groups"}, {"frequency_cm-1": 780, "symmetry": "B2 (∥ b)", "relative_intensity": 7, "raman_active": true, "kinetic_energy": "B 83%, O 17%", "motion": "bends BO₃ groups"}, {"frequency_cm-1": 902, "symmetry": "B3 (∥ a)", "relative_intensity": 0, "raman_active": true, "kinetic_energy": "O 99%", "motion": "stretches B–O symmetrically"}, {"frequency_cm-1": 903, "symmetry": "B3 (∥ a)", "relative_intensity": 0, "raman_active": true, "kinetic_energy": "O 100%", "motion": "stretches B–O symmetrically"}, {"frequency_cm-1": 904, "symmetry": "B1 (∥ c)", "relative_intensity": 0, "raman_active": true, "kinetic_energy": "O 99%", "motion": "stretches B–O symmetrically"}, {"frequency_cm-1": 904, "symmetry": "A", "relative_intensity": null, "raman_active": true, "kinetic_energy": "O 100%", "motion": "stretches B–O symmetrically"}, {"frequency_cm-1": 905, "symmetry": "B2 (∥ b)", "relative_intensity": 0, "raman_active": true, "kinetic_energy": "O 100%", "motion": "stretches B–O symmetrically"}, {"frequency_cm-1": 908, "symmetry": "A", "relative_intensity": null, "raman_active": true, "kinetic_energy": "O 100%", "motion": "stretches B–O symmetrically"}, {"frequency_cm-1": 1178, "symmetry": "A", "relative_intensity": null, "raman_active": true, "kinetic_energy": "B 74%, O 26%", "motion": "stretches B–O antisymmetrically"}, {"frequency_cm-1": 1180, "symmetry": "B3 (∥ a)", "relative_intensity": 100, "raman_active": true, "kinetic_energy": "B 75%, O 25%", "motion": "stretches B–O antisymmetrically"}, {"frequency_cm-1": 1187, "symmetry": "B1 (∥ c)", "relative_intensity": 3, "raman_active": true, "kinetic_energy": "B 74%, O 26%", "motion": "stretches B–O antisymmetrically"}, {"frequency_cm-1": 1196, "symmetry": "A", "relative_intensity": null, "raman_active": true, "kinetic_energy": "B 75%, O 25%", "motion": "stretches B–O antisymmetrically"}, {"frequency_cm-1": 1217, "symmetry": "B3 (∥ a)", "relative_intensity": 3, "raman_active": true, "kinetic_energy": "B 74%, O 26%", "motion": "stretches B–O antisymmetrically"}, {"frequency_cm-1": 1230, "symmetry": "B1 (∥ c)", "relative_intensity": 39, "raman_active": true, "kinetic_energy": "B 76%, O 24%", "motion": "stretches B–O antisymmetrically"}, {"frequency_cm-1": 1232, "symmetry": "B2 (∥ b)", "relative_intensity": 6, "raman_active": true, "kinetic_energy": "B 73%, O 27%", "motion": "stretches B–O antisymmetrically"}, {"frequency_cm-1": 1245, "symmetry": "B1 (∥ c)", "relative_intensity": 25, "raman_active": true, "kinetic_energy": "B 75%, O 25%", "motion": "stretches B–O antisymmetrically"}, {"frequency_cm-1": 1245, "symmetry": "B3 (∥ a)", "relative_intensity": 18, "raman_active": true, "kinetic_energy": "B 75%, O 25%", "motion": "stretches B–O antisymmetrically"}, {"frequency_cm-1": 1249, "symmetry": "B2 (∥ b)", "relative_intensity": 21, "raman_active": true, "kinetic_energy": "B 75%, O 25%", "motion": "stretches B–O antisymmetrically"}, {"frequency_cm-1": 1259, "symmetry": "A", "relative_intensity": null, "raman_active": true, "kinetic_energy": "B 74%, O 26%", "motion": "stretches B–O antisymmetrically"}, {"frequency_cm-1": 1270, "symmetry": "B2 (∥ b)", "relative_intensity": 56, "raman_active": true, "kinetic_energy": "B 74%, O 26%", "motion": "stretches B–O antisymmetrically"}]}, "structure": {"cell": {"a": 10.491, "b": 14.918, "c": 7.914}, "sites": [["Ba", "4a", 0.2392, 0, 0], ["Ba", "4b", 0, 0.3631, 0.25], ["Ba", "4b", 0, 0.6411, 0.25], ["Ba", "8c", 0.1349, 0.1297, 0.5575], ["B", "4a", 0.6267, 0, 0], ["B", "8c", 0.1945, 0.2095, 0.9692], ["O", "4a", 0.4938, 0, 0], ["O", "8c", 0.1208, 0.1492, 0.8804], ["O", "8c", 0.1433, 0.2917, 0.0142], ["O", "8c", 0.1796, 0.3117, 0.5098], ["O", "8c", 0.1901, 0.4992, 0.8471], ["Cl", "4b", 0, 0.0471, 0.25]], "relaxed_in": "r²SCAN", "starting_structure": "a calculated one from the Materials Project"}, "ground_state": {"method": "r²SCAN", "program": "dft", "energy_above_hull_meV_per_atom": 0, "magnetic_order": "none"}, "notes_on_the_results": {"notes": ["The Born charges, as means over directions and each element's atoms, are 2.65 for Ba, 1.97 for B, −1.99 for O and −1.27 for Cl. A line's dipole needn't follow from the mean Born charges, since their principal values run from 0.23 to 3.01 for B and from −2.91 to −1.20 for O."]}, "run_times": {"this_property": ["r²SCAN DFPT Γ-point phonons, permittivity and Born charges with their ground state (36 atoms, 3×3×3 k-mesh, further k-points of its own for the field's response): 1.9 min on 16 vCPUs (AMD EPYC)."]}}